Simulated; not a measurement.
{"formula": "CrAlSi", "space_group": "Fdd2", "property": "magnetic moments under pressure", "method": {"name": "r²SCAN, from cells of slightly less and more volume with the shape and atoms relaxed, at 0 K", "program": "dft", "known_error": "In our tests of r²SCAN on three strongly magnetic metals, the net moment's fall with pressure was within 12% of the measured one in two of them, but three times too small in YFe₂, and in 29 crystals whose d ln m/d ln V was 1 or more, another meta-GGA found no magnetic order in half, and typically differed by a factor of two in the rest."}, "notes": ["r²SCAN can give V, Cr or Mn moments that are too large, or that the real metal lacks, and may then make it far too soft. In one test, on ten metals in which a third or more of the atoms were of those elements and had at least 1 μB, three bulk moduli were 24 to 43% below the measured ones, and the rest within 18%.", "The remaining notes are on the crystal's structure and ground state.", "r²SCAN puts the magnetic metals Cr, Fe and Co too low in energy beside many of their compounds, so one that has been made can seem unstable, most of all where that element is among its competing phases.", "r²SCAN can give a metal moments that are too large, or that the real one lacks, and can choose the wrong order."], "structure": {"cell": {"a": 4.58, "b": 8.453, "c": 7.88}, "sites": [["Cr", "8a", 0, 0, 0], ["Al", "8a", 0, 0, 0.3338], ["Si", "8a", 0, 0, 0.6722]], "relaxed_in": "r²SCAN", "starting_structure": "a calculated one from the Alexandria database"}, "values": {"log_moment_slope_with_log_volume": 1.03, "hydrostatic_bulk_modulus_GPa": 168}, "ground_state": {"method": "r²SCAN", "program": "dft", "energy_above_hull_meV_per_atom": 63, "magnetic_order": "ferromagnetic"}, "notes_on_the_results": {"notes": ["With 2% less and more volume (steps of 0.02 in ln V), and the shape and atoms relaxed, in the same magnetic order, the pressure changes by +3.50 and −3.20 GPa, which is a bulk modulus of 168 GPa. Each 1% of volume changes a by 0.34%, b by 0.26% and c by 0.41%.", "The integral of the spin density's size, which is 0.49 μB per atom, changes by −2.02% when squeezed and by +2.10% when stretched, so d ln m/d ln V is 1.03. The net moment doesn't change."]}, "run_times": {"this_property": ["r²SCAN relaxation in a fixed cell, 6 runs (6 atoms, 1,215 k-points, spin-polarised): from 13 s (2 steps) to 18 s (4 steps) on 16 vCPUs (AMD EPYC), summing to 93 s."]}}